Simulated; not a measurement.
{"material": "amorphous Ga₆₅Zn₃₅ oxide", "family": "amorphous oxide semiconductors", "design": {"base": "Zn", "second": "Ga", "second_percent": 65, "third": null, "third_percent": 0, "fourth": null, "fourth_percent": 0}, "nominal_atomic_percent": {"Ga": 27.96, "O": 56.99, "Zn": 15.05}, "method": "One cell of this glass, which learned potentials quenched from the melt and DFT then relaxed. One cell's values scatter about the glass's. Springs kept the hot anions from pairing. So fast a quench leaves more disorder than a real glass has, and the composition may really crystallise or unmix. VASP then calculated the cells in r²SCAN+rVV10 at one k-point, without spin. A cell counts as relaxed if no force is over 0.15 eV/Å. A learned potential proposes how the ions follow a strain or a field, and directions in which it slides are pinned. That can leave one cell's modulus a fifth too high. The moduli are Voigt's averages, an upper bound. Neighbours are counted within 1.32 times the cation's usual distance to its three nearest anions, and their means are over the cations. The mean bond length averages each kind of bond's median. The formation energy is from the elements' crystals and molecules, whose runs had their own cutoff and k-meshes, with no correction. The electrons' responses are plain r²SCAN's. ε∞ is from our DFT code, by perturbation theory on a 3×3×3 mesh, with the cells as VASP had relaxed them. The ions' part of κ is VASP's, with Born charges from a finite field at one k-point. The spectrum is VASP's, of independent electrons on a 3×3×3 mesh, with the empty bands raised by HSE06's shift. Tauc's line is fitted where α is 30,000 to 200,000 per cm, and no gap is given where it ends well below the cells' lowest transitions. The index is at 633 nm, from our DFT code's ε∞, with that spectrum's dispersion.", "check_against_measurements": {"summary": "Against measurements on dense films and bulk glasses of oxides and oxynitrides, this method's mean error, and its root-mean-square error in a change, were: density 1% low and 5% (45 cases); Young's modulus 18% low and 21% (29 cases); index 1% high and 3% (34 cases); dielectric constant κ 3% low and 37% (76 cases); Tauc gap 13% low and 23% (31 cases, and 1 with no value). Over amorphous materials of all sorts, they were 1% high and 2% for 50 bond lengths, and 1% high and 13% for 53 coordination numbers. No formation energy or thermal conductivity was compared. Those cases had ε∞ from VASP's finite field at one k-point, so the index and κ with our DFT code's ε∞ haven't been compared with measurements.", "properties": {"density": {"bar": "met", "least_change_taken_as_resolved": "12%"}, "Young's modulus": {"bar": "missed, with an error in a change of 21% (23% among films), against a bar of 11% and 64% for predicting no change", "least_change_taken_as_resolved": "26%"}, "refractive index": {"bar": "missed, with an error in a change of 4.1% among films, against a bar of 3.5% and 19% for predicting no change", "least_change_taken_as_resolved": "7%"}, "dielectric constant κ": {"bar": "missed, with an error in a change of 37% (45% among films), against a bar of 15% and 90% for predicting no change", "least_change_taken_as_resolved": "57%"}, "mean bond length": {"bar": "missed, with an error in a change of 2.7% among films, against a bar of 2% and 22% for predicting no change", "least_change_taken_as_resolved": "4%"}, "mean coordination number": {"bar": "missed, with an error in a change of 13% (15% among films), against a bar of 10% and 69% for predicting no change", "least_change_taken_as_resolved": "17%"}}}, "atoms_in_the_cell": {"Ga": 28, "O": 57, "Zn": 15}, "density_g_per_cm3": 5.473, "youngs_modulus_gpa": 100.361, "mean_coordination": 4.395, "mean_bond_length_angstrom": 1.913, "formation_energy_ev_per_atom": -1.877, "static_dielectric_constant": 13.223, "refractive_index": 1.984, "bulk_modulus_gpa": 105.422, "shear_modulus_gpa": 37.411, "electronic_dielectric_constant": 3.802, "hse06_gap_between_levels_at_gamma_ev": 3.179, "failures": [], "structure_from_the_learned_potential": {"cubic_cell_side_angstrom": 10.559, "positions_angstrom": {"Ga": [[6.996, 8.748, 10.296], [4.619, 0.298, 8.44], [5.076, 7.178, 4.367], [1.303, 3.028, 8.515], [9.918, 9.854, 10.482], [2.339, 9.001, 4.05], [0.647, 3.476, 3.201], [3.734, 4.091, 4.146], [1.648, 7.662, 10.395], [9.039, 2.443, 5.248], [6.604, 3.856, 0.548], [4.261, 3.21, 9.66], [10.055, 9.792, 5.035], [4.284, 9.863, 5.894], [9.709, 2.632, 0.289], [7.061, 6.761, 2.067], [4.066, 9.142, 1.103], [6.338, 2.191, 3.403], [0.759, 0.521, 2.283], [3.464, 1.65, 2.036], [0.838, 6.967, 5.468], [2.724, 5.906, 7.856], [9.858, 0.769, 7.84], [5.255, 6.617, 9.656], [6.248, 0.848, 0.528], [9.411, 5.412, 7.408], [2.606, 6.441, 2.622], [7.229, 9.672, 3.099]], "O": [[0.892, 3.112, 10.306], [3.173, 8.301, 2.495], [4.174, 5.834, 3.478], [4.774, 0.28, 1.607], [6.747, 7.467, 8.838], [5.801, 10.227, 9.668], [2.138, 4.518, 2.93], [0.544, 10.17, 8.985], [6.853, 2.278, 1.616], [3.477, 9.702, 7.558], [3.75, 8.166, 5.127], [0.312, 4.369, 7.694], [9.22, 9.814, 6.774], [6.06, 2.417, 9.724], [5.193, 1.08, 6.824], [6.702, 4.968, 2.053], [2.61, 3.055, 5.413], [9.167, 1.793, 9.253], [3.03, 0.076, 4.732], [6.479, 6.566, 5.483], [2.117, 5.849, 6.106], [10.198, 1.067, 4.753], [2.201, 6.183, 0.807], [3.409, 1.568, 9.058], [2.27, 0.418, 1.25], [9.441, 6.69, 8.683], [7.577, 3.289, 4.35], [1.036, 8.801, 5.805], [0.861, 1.701, 7.265], [1.632, 1.929, 3.118], [4.9, 4.162, 5.632], [1.138, 7.067, 3.645], [8.009, 7.383, 0.668], [5.331, 4.832, 10.08], [10.247, 3.811, 4.762], [5.347, 7.799, 0.556], [2.934, 4.097, 8.501], [2.932, 8.986, 10.217], [9.669, 6.568, 5.951], [6.843, 0.573, 4.137], [9.832, 3.475, 1.997], [6.038, 9.251, 6.142], [7.886, 4.421, 7.276], [8.333, 4.068, 10.334], [8.728, 6.406, 3.07], [7.327, 9.991, 1.289], [9.975, 0.779, 1.062], [4.519, 2.533, 3.381], [8.481, 9.547, 9.447], [3.635, 3.094, 0.846], [4.367, 6.657, 8.051], [0.169, 8.38, 0.746], [6.241, 8.039, 3.158], [8.734, 8.932, 4.001], [1.594, 7.192, 8.599], [0.647, 9.616, 3.372], [8.31, 1.708, 6.779]], "Zn": [[8.594, 5.951, 10.158], [5.86, 7.609, 7.125], [1.634, 1.354, 5.252], [2.098, 4.254, 0.77], [7.084, 0.297, 6.195], [2.165, 0.293, 9.906], [4.202, 2.618, 6.453], [1.16, 4.135, 5.99], [7.726, 2.884, 8.492], [8.206, 7.168, 4.805], [6.68, 4.611, 5.837], [10.131, 7.802, 2.552], [1.72, 8.967, 7.733], [8.903, 8.342, 7.998], [8.445, 4.464, 2.93]]}}, "structure_relaxed_by_dft": {"cubic_cell_side_angstrom": 10.527, "positions_angstrom": {"Ga": [[6.99, 8.726, 10.248], [4.597, 0.282, 8.411], [5.054, 7.161, 4.364], [1.334, 2.975, 8.488], [9.869, 9.832, 10.453], [2.317, 8.957, 4.032], [0.64, 3.468, 3.199], [3.724, 4.089, 4.162], [1.649, 7.633, 10.344], [8.999, 2.448, 5.228], [6.585, 3.847, 0.551], [4.254, 3.185, 9.634], [10.018, 9.773, 5.002], [4.273, 9.851, 5.85], [9.681, 2.632, 0.291], [6.984, 6.777, 2.034], [4.074, 9.11, 1.11], [6.319, 2.207, 3.404], [0.752, 0.517, 2.277], [3.451, 1.63, 2.064], [0.825, 6.945, 5.443], [2.718, 5.872, 7.809], [9.812, 0.752, 7.818], [5.238, 6.585, 9.629], [6.238, 0.85, 0.526], [9.394, 5.391, 7.408], [2.604, 6.412, 2.605], [7.2, 9.664, 3.087]], "O": [[0.913, 3.071, 10.281], [3.172, 8.264, 2.488], [4.182, 5.812, 3.461], [4.787, 0.27, 1.64], [6.741, 7.423, 8.815], [5.756, 10.164, 9.659], [2.132, 4.51, 2.927], [0.546, 10.132, 8.958], [6.849, 2.28, 1.618], [3.458, 9.669, 7.514], [3.719, 8.136, 5.13], [0.332, 4.345, 7.701], [9.187, 9.781, 6.737], [6.049, 2.377, 9.687], [5.169, 1.089, 6.801], [6.665, 4.971, 2.043], [2.593, 3.038, 5.404], [9.135, 1.778, 9.234], [3.025, 0.085, 4.672], [6.458, 6.549, 5.475], [2.119, 5.822, 6.054], [10.159, 1.083, 4.705], [2.21, 6.15, 0.782], [3.374, 1.558, 9.023], [2.278, 0.369, 1.261], [9.447, 6.676, 8.683], [7.544, 3.311, 4.343], [1.029, 8.784, 5.781], [0.856, 1.673, 7.216], [1.642, 1.928, 3.094], [4.872, 4.173, 5.664], [1.124, 7.046, 3.62], [8.026, 7.399, 0.682], [5.307, 4.798, 10.042], [10.198, 3.829, 4.75], [5.363, 7.739, 0.589], [2.959, 4.054, 8.429], [2.967, 8.936, 10.165], [9.623, 6.564, 5.952], [6.83, 0.591, 4.14], [9.801, 3.493, 1.988], [6.025, 9.226, 6.119], [7.863, 4.407, 7.27], [8.31, 4.059, 10.297], [8.675, 6.411, 3.06], [7.338, 9.976, 1.27], [9.934, 0.792, 1.067], [4.507, 2.538, 3.39], [8.451, 9.542, 9.375], [3.64, 3.061, 0.854], [4.356, 6.633, 8.022], [0.183, 8.368, 0.74], [6.194, 8.052, 3.156], [8.697, 8.912, 3.978], [1.585, 7.159, 8.548], [0.63, 9.578, 3.355], [8.285, 1.709, 6.766]], "Zn": [[8.565, 5.946, 10.145], [5.833, 7.589, 7.106], [1.633, 1.337, 5.248], [2.097, 4.223, 0.784], [7.062, 0.305, 6.184], [2.162, 0.267, 9.89], [4.157, 2.646, 6.508], [1.144, 4.112, 5.982], [7.697, 2.869, 8.466], [8.165, 7.167, 4.796], [6.665, 4.6, 5.823], [10.071, 7.77, 2.52], [1.704, 8.942, 7.694], [8.91, 8.308, 7.954], [8.418, 4.488, 2.924]]}}, "run_times": ["melt and quench on the learned potential PET-MAD-S 1.6, 6 runs (100 atoms): 1,724 to 3,545 s each on 16 vCPUs (AMD EPYC, Intel Xeon).", "r²SCAN response to a field in our DFT code, 4 runs (100 atoms): 26 to 32 s each on one H100."]}